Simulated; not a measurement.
{"material": "amorphous Hf₅₁Sc₄₉ oxide", "family": "amorphous high-κ oxides", "design": {"base": "Hf", "second": "Sc", "second_percent": 49, "third": null, "third_percent": 0, "fourth": null, "fourth_percent": 0, "nitrogen": 0}, "nominal_atomic_percent": {"Hf": 18.51, "O": 63.7, "Sc": 17.79}, "method": "The learned potential PET-MAD-S 1.6 cooled 6 melts of about 101 atoms (starting temperature 3900 to 4400 K) at 86 to 97 K/ps, with its pressure corrected to DFT's, to 45% of their starting temperature, and then to 300 K in a few ps. r²SCAN+rVV10 then relaxed each glass's atoms and volume at 0 K. Springs kept the hot anions from pairing. So fast a quench leaves more disorder than a real glass has, and the composition may really crystallise or unmix. VASP then calculated the cells in r²SCAN+rVV10 at one k-point, without spin. A cell counts as relaxed if no force is over 0.15 eV/Å. A learned potential proposes how the ions follow a strain or a field, and directions in which it slides are pinned. That can leave one cell's modulus a fifth too high. The moduli are Voigt's averages, an upper bound. Neighbours are counted within 1.32 times the cation's usual distance to its three nearest anions, and their means are over the cations. The mean bond length averages each kind of bond's median. The formation energy is from the elements' crystals and molecules, whose runs had their own cutoff and k-meshes, with no correction. The electrons' responses are plain r²SCAN's. The spectrum is of independent electrons on a finer mesh, with the empty bands raised by HSE06's shift. Tauc's line is fitted where α is 30,000 to 200,000 per cm, and no gap is given where it ends well below the cells' lowest transitions. The index is at 633 nm, from ε∞ in a finite field, with that spectrum's dispersion.", "check_against_measurements": {"summary": "Against measurements on dense films and bulk glasses of oxides and oxynitrides, this method's mean error, and its root-mean-square error in a change, were: density 1% low and 5% (45 cases); Young's modulus 18% low and 21% (29 cases); index 1% high and 3% (34 cases); dielectric constant κ 3% low and 37% (76 cases); Tauc gap 13% low and 23% (31 cases, and 1 with no value). Over amorphous materials of all sorts, they were 1% high and 2% for 50 bond lengths, and 1% high and 13% for 53 coordination numbers. No formation energy or thermal conductivity was compared.", "properties": {"density": {"bar": "met", "least_change_taken_as_resolved": "12%"}, "Young's modulus": {"bar": "missed, with an error in a change of 21% (23% among films), against a bar of 11% and 64% for predicting no change", "least_change_taken_as_resolved": "26%"}, "refractive index": {"bar": "missed, with an error in a change of 4.1% among films, against a bar of 3.5% and 19% for predicting no change", "least_change_taken_as_resolved": "7%"}, "dielectric constant κ": {"bar": "missed, with an error in a change of 37% (45% among films), against a bar of 15% and 90% for predicting no change", "least_change_taken_as_resolved": "57%"}, "Tauc gap": {"bar": "missed, with an error in a change of 23%, against a bar of 9% and 39% for predicting no change", "least_change_taken_as_resolved": "26%"}, "mean bond length": {"bar": "missed, with an error in a change of 2.7% among films, against a bar of 2% and 22% for predicting no change", "least_change_taken_as_resolved": "4%"}, "mean coordination number": {"bar": "missed, with an error in a change of 13% (15% among films), against a bar of 10% and 69% for predicting no change", "least_change_taken_as_resolved": "17%"}}}, "density_g_per_cm3": {"mean": 7.02, "standard_error": 0.069, "cells": 6}, "youngs_modulus_gpa": {"mean": 146.575, "standard_error": 4.427, "cells": 6}, "refractive_index": {"mean": 2.102, "standard_error": 0.01, "cells": 4}, "static_dielectric_constant": {"mean": 19.445, "standard_error": 0.442, "cells": 4}, "tauc_gap_ev": {"mean": 5.425, "standard_error": 0.065, "cells": 4}, "mean_coordination": {"mean": 6.159, "standard_error": 0.045, "cells": 6}, "mean_bond_length_angstrom": {"mean": 2.11, "standard_error": 0.003, "cells": 6}, "formation_energy_ev_per_atom": {"mean": -3.775, "standard_error": 0.005, "cells": 6}, "reuss_lower_bound_on_youngs_modulus_gpa": 132.704, "neighbours": {"Hf": {"O": {"number": 6.357, "median_distance_angstrom": 2.1}}, "O": {"Hf": {"number": 1.845, "median_distance_angstrom": 2.1}, "Sc": {"number": 1.666, "median_distance_angstrom": 2.121}}, "Sc": {"O": {"number": 5.954, "median_distance_angstrom": 2.121}}}, "spectrum": {"note": "Near and below the gap it includes the defect states that so fast a quench leaves.", "photon_energy_ev": [4.4, 4.9, 5.4, 5.9, 6.4, 6.9, 7.4, 7.9, 8.4], "epsilon_2": [0.0, 0.0, 0.026, 0.372, 1.441, 3.052, 4.582, 5.302, 5.611]}, "notes_on_the_results": {"remarks": ["HSE06's highest filled and lowest empty levels at Γ, which may be a defect's, lie 5.19, 5.26, 5.37, 5.25 eV apart in the cells. It puts the six levels on each side of the gap 1.20 eV further apart, on average, than r²SCAN does.", "Tauc's line is fitted to the cells' mean r²SCAN spectrum of independent electrons, raised by that much, where α is 30,000 to 200,000 cm⁻¹. α first reaches 10,000 cm⁻¹ at 5.60 eV and 100,000 cm⁻¹ at 6.20 eV.", "The cells' own indices are 2.126, 2.109, 2.077, 2.094, and those cells' mean density is 7.043 g/cm³."]}, "run_times": ["melt and quench on the learned potential PET-MAD-S 1.6 (with VASP's single points, to correct its pressure), 6 runs (99 to 102 atoms): 4,154 to 8,213 s each on 4 vCPUs (AMD EPYC, Intel Xeon).", "r²SCAN+rVV10 relaxation in VASP, 6 runs (99 to 102 atoms): 336 to 655 s each on 16 vCPUs (AMD EPYC, Intel Xeon).", "r²SCAN response to a field in VASP, 4 runs (99 to 102 atoms): 1,469 to 3,543 s each on 16 vCPUs (AMD EPYC).", "r²SCAN+rVV10 force constants in VASP, 4 runs (99 to 102 atoms): 795 to 842 s each on 16 vCPUs (AMD EPYC, Intel Xeon).", "r²SCAN+rVV10 elastic constants in VASP, 6 runs (99 to 102 atoms): 792 to 2,202 s each on 16 vCPUs (AMD EPYC, Intel Xeon).", "HSE06 levels in VASP, 4 runs (99 to 102 atoms): 155 to 380 s each on 16 vCPUs (AMD EPYC).", "r²SCAN optical spectrum in VASP, 4 runs (99 to 102 atoms): 543 to 980 s each on 16 vCPUs (AMD EPYC, Intel Xeon)."]}